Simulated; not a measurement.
{"compound": "Ho(bipy)(hfac)3", "formula": "C25H11F18HoN2O6", "g_per_mol": 942.3, "ligands_with_charges_guessed_from_their_bond_lengths": {"bipy": "c1ccnc(c1)-c1ccccn1, bound by 2 N", "hfac": "FC(F)(F)C(=O)C=C([O-])C(F)(F)F, bound by 2 O"}, "crystal": "The start is a measured structure (at 113 K, Ya-Li Wang et al., 2013, doi:10.1021/ic400006n; COD 4335319). Some of its sites were disordered, and only one of each was kept. As it's used here, it's in P2_1/c and is made of molecules, with 8 C25H11F18HoN2O6 in a primitive cell.", "method": "Plane-wave PAW DFT in VASP 6.6.1, at 520 eV, without spin–orbit coupling. rev-vdW-DF2 relaxed the crystal, with its cell and in its starting symmetry unless a mode at Γ proved clearly unstable, and the free molecule. r²SCAN-D4, r²SCAN+rVV10 and, in all but the dearest crystals, PBE0-D4 are single points on those structures. The compound is taken to stay this crystal and to evaporate whole: melting, other crystal forms, the loss of a ligand and decomposition weren't calculated, so a value doesn't show that it can be sublimed. Each molecule is in a cube that keeps it over 9 Å from its images, with a dipole correction. The crystal's k-mesh is 1×1×1 for its energies, in a primitive cell of 15.6×18.8×21.5 Å, and repeats over at least 10.5 Å for its relaxation. This crystal has no PBE0-D4, as it would probably have taken over 10 hours on the one machine of 32 CPUs that a run has. No larger or smaller molecule was tried in the vapour. Its vibrations weren't calculated, so it has no vapour pressure, and the crystal's stability is untested.", "known_errors": ["In a check against measurements, rev-vdW-DF2 met our marks for enthalpies and temperatures, but missed our mark for changes between like compounds. They're mostly halides, carbonyls, cyclopentadienyls and β-diketonates, with no amide or alkoxide. Some vibrations, single points and gases' shapes were redone after its first scores.", "On 69 measured crystals the enthalpy's mean error was 13% in rev-vdW-DF2, 13% in r²SCAN-D4, 19% in r²SCAN+rVV10 and 11% in PBE0-D4, with biases of +8%, +3%, +17% and +3%. Part of that is the measurements', as two of one compound differ by 13% on average, in the 39 that have several. In rev-vdW-DF2 the change between 92 like pairs was off by 14 kJ/mol (81% of its mean size), with the right sign in 40 of the 53 changes of 10 kJ/mol or more.", "On 29, the kelvins at which a measured pressure is reached were off by 8%, 12%, 8% and 12%, in that order of methods, and the pressures by a mean 1.0, 1.6, 1.0 and 1.7 powers of ten. For the 16 metal-organics, hypothetical packings included, log10 of the calculated pressure over the measured one averaged +1.2, +1.9, +0.1 and +2.4, and 9 M(acac)3's entropies of sublimation were 12 to 20% too high, which r²SCAN+rVV10's high enthalpies offset.", "Hypothetical packings were off by 24% in 25 enthalpies and 15% in 6 temperatures, in rev-vdW-DF2. The worst temperature, ZrBr4's, was off by -44%.", "A second DFT program, our DFT code, repeated 44 early crystals' static energies on the same structures. It differed by a mean 1.5% in r²SCAN+rVV10, but was always lower in rev-vdW-DF2: by 4 to 7% for compounds with carbon, and by up to 18% for halides.", "In small crystals, 680 eV (six tested) or finer grids (five) moved the static energies by 0.6% at most. Another 3 Å on the least vacuum and the mesh's least repeat (eleven) moved them by up to 0.3%, or 2% in SbI3. A larger cell for the vibrations moved six crystals' entropies by up to 1.6%, and their lowest optical modes by up to 7%, but in 39 whose first cell had forces of over 0.04 eV/Å it moved the entropy by up to 6%, and in 17 of those a low mode by 10 to 58%. ", "For a random 30 early molecules of over 35 atoms, a longer search of the gas's shapes, from another seed, gained at most 0.6 kJ/mol (0.3% of the static energy). "], "spin": {"net_unpaired_electrons": "0", "about": "No other spin of the crystal's own molecule was calculated. The 4f shell of Ho is held in the core, and isn't counted."}, "sublimation": [{"change": "Ho(bipy)(hfac)3, crystal → Ho(bipy)(hfac)3, gas", "static_energy_kJ_per_mol": {"rev-vdW-DF2": 163.7, "r²SCAN-D4": 158.6, "r²SCAN+rVV10": 194.6, "range": "36.0 kJ/mol, 21% of their mean size"}, "enthalpy_at_298_K_kJ_per_mol_guessed_as_2RT_less": {"rev-vdW-DF2": 158.7, "r²SCAN-D4": 153.7, "r²SCAN+rVV10": 189.6, "range": "35.9 kJ/mol, 21% of their mean size"}}], "parts_of_the_first_static_energy_kJ_per_mol": {"parting_the_rigid_molecules_in_rev-vdW-DF2": 178.9, "their_relaxing_in_the_gas_in_rev-vdW-DF2": -15.3, "the_D4_term_of_r²SCAN-D4": 104.0}, "in_rev-vdW-DF2": {"mean_bonds_Å": {"measured": {"Ho–O": 2.332, "Ho–N": 2.495}, "relaxed_crystal": {"Ho–O": 2.328, "Ho–N": 2.49}, "gas": {"Ho–O": 2.311, "Ho–N": 2.504}}, "crystal": {"density_g_per_cm3": 2.093, "short_contacts_between_molecules_Å": {"F···H": 2.3, "F···F": 2.66, "F···C": 2.98, "Ho···C": 4.32}, "space_group": "P2_1/c", "hall_symbol": "-P 2ybc", "cell_Å_and_degrees": [21.512, 18.815, 15.559, 90.0, 108.278, 90.0], "fractional_sites": "Ho 0.0059 0.2236 0.7718; Ho 0.4999 0.5256 0.7570; F 0.2749 0.2565 0.8224; F 0.2416 0.3336 0.9053; F 0.1979 0.3335 0.7570; F 0.1274 0.9954 0.8160; F 0.1418 0.0214 0.9587; F 0.2238 0.0307 0.9036; F 0.7790 0.2921 0.7599; F 0.7976 0.3555 0.6518; F 0.7291 0.2657 0.6171; F 0.8139 0.0353 0.5593; F 0.9093 0.9964 0.6449; F 0.8305 0.0152 0.7040; F 0.9963 0.4513 0.9215; F 0.8935 0.4305 0.8464; F 0.9279 0.4215 0.9949; F 0.8299 0.1349 0.8717; F 0.9112 0.0989 0.9884; F 0.8494 0.1875 0.0040; F 0.2858 0.7107 0.5821; F 0.3822 0.7294 0.5657; F 0.3679 0.7457 0.6982; F 0.2943 0.4316 0.7598; F 0.2233 0.4834 0.6435; F 0.2831 0.3950 0.6214; F 0.6182 0.7518 0.7892; F 0.7163 0.7199 0.8744; F 0.6378 0.7342 0.9350; F 0.7100 0.4385 0.7408; F 0.7135 0.3952 0.8735; F 0.7777 0.4840 0.8652; F 0.3294 0.5474 0.9723; F 0.3192 0.6097 0.8493; F 0.3928 0.6398 0.9776; F 0.3921 0.3168 0.8859; F 0.4937 0.2974 0.8907; F 0.4716 0.3293 0.0139; O 0.1127 0.2680 0.8274; O 0.0752 0.1284 0.8402; O 0.9009 0.2671 0.7142; O 0.9430 0.1287 0.6971; O 0.9992 0.3177 0.8647; O 0.9589 0.1783 0.8760; O 0.4338 0.6162 0.6756; O 0.3956 0.4773 0.6966; O 0.5681 0.6215 0.8212; O 0.6060 0.4812 0.8124; O 0.4446 0.5683 0.8539; O 0.4977 0.4332 0.8536; N 0.0544 0.1933 0.6506; N 0.0152 0.3254 0.6740; N 0.5473 0.5554 0.6348; N 0.5120 0.4231 0.6624; C 0.1293 0.1616 0.5382; C 0.0572 0.4466 0.6052; C 0.1066 0.1073 0.5815; C 0.0148 0.4524 0.6563; C 0.1136 0.2317 0.5512; C 0.0771 0.3794 0.5872; C 0.1838 0.1672 0.8533; C 0.8315 0.1680 0.6546; C 0.9211 0.2807 0.9363; C 0.0693 0.1256 0.6368; C 0.9947 0.3904 0.6888; C 0.0756 0.2464 0.6075; C 0.0556 0.3194 0.6227; C 0.1676 0.2393 0.8370; C 0.1361 0.1178 0.8572; C 0.8450 0.2389 0.6809; C 0.8819 0.1180 0.6666; C 0.9585 0.3300 0.9063; C 0.9242 0.2082 0.9180; C 0.2214 0.2910 0.8304; C 0.1580 0.0407 0.8841; C 0.7869 0.2886 0.6760; C 0.8593 0.0403 0.6431; C 0.9449 0.4090 0.9187; C 0.8785 0.1575 0.9469; C 0.6209 0.5881 0.5213; C 0.5615 0.3018 0.6039; C 0.5959 0.6422 0.5622; C 0.5165 0.2959 0.6513; C 0.6080 0.5177 0.5372; C 0.5800 0.3692 0.5841; C 0.3234 0.5760 0.6459; C 0.6779 0.5810 0.8444; C 0.4193 0.4654 0.9270; C 0.5591 0.6233 0.6180; C 0.4933 0.3579 0.6793; C 0.5709 0.5025 0.5945; C 0.5541 0.4292 0.6137; C 0.3725 0.6263 0.6501; C 0.3392 0.5053 0.6713; C 0.6294 0.6315 0.8405; C 0.6619 0.5086 0.8294; C 0.4141 0.5367 0.9004; C 0.4600 0.4187 0.8990; C 0.3513 0.7037 0.6233; C 0.2838 0.4540 0.6733; C 0.6512 0.7097 0.8601; C 0.7167 0.4559 0.8287; C 0.3637 0.5833 0.9261; C 0.4553 0.3397 0.9229; H 0.1579 0.1494 0.4931; H 0.0747 0.4938 0.5792; H 0.1170 0.0518 0.5720; H 0.9974 0.5041 0.6712; H 0.1303 0.2745 0.5167; H 0.1101 0.3743 0.5468; H 0.2339 0.1499 0.8646; H 0.7809 0.1506 0.6271; H 0.8880 0.2991 0.9721; H 0.0496 0.0849 0.6711; H 0.9610 0.3922 0.7285; H 0.6494 0.6008 0.4764; H 0.5821 0.2546 0.5825; H 0.6044 0.6980 0.5510; H 0.5003 0.2441 0.6676; H 0.6265 0.4749 0.5047; H 0.6153 0.3746 0.5473; H 0.2725 0.5927 0.6245; H 0.7287 0.5978 0.8604; H 0.3888 0.4448 0.9655; H 0.5378 0.6638 0.6507; H 0.4586 0.3559 0.7174"}, "gas": {"Ho(bipy)(hfac)3": {"search": "The learned potential OrbMol-v2 relaxed 16 shaken starts, with any groups turned, and no other isomer tried. DFT relaxed the shape that it has in the crystal's start, and the potential's lowest. The first ended lower, by 0.4 kJ/mol.", "ligand_atoms_at_bonding_distance": "Ho has 2 N and 6 O", "dipole_D": 10.51, "structure_Å": "Ho 0.092 -0.092 0.106; F 3.459 1.487 4.502; F 4.287 1.491 2.467; F 3.722 -0.408 3.420; F -2.387 1.287 4.130; F -2.156 3.229 3.125; F -1.007 2.791 4.944; F -0.505 -0.882 -4.670; F -0.203 -2.974 -4.068; F -2.200 -2.278 -4.663; F -5.151 -2.086 -1.018; F -4.268 -2.377 0.973; F -4.816 -0.359 0.296; F 3.714 2.480 -2.345; F 3.357 0.586 -3.401; F 2.672 2.481 -4.279; F -3.076 1.883 -3.072; F -2.687 3.650 -1.820; F -1.872 3.545 -3.857; O 1.876 0.521 1.490; O -0.788 1.227 1.779; O -0.269 -1.176 -1.912; O -2.038 -0.951 0.212; O 1.600 0.921 -1.293; O -1.109 1.480 -1.087; N 0.073 -1.720 2.019; N 1.808 -1.900 -0.006; C 0.333 -3.108 4.416; C 4.126 -3.436 0.070; C -0.791 -2.320 4.178; C 3.782 -2.738 -1.084; C 1.311 -3.210 3.431; C 3.286 -3.370 1.177; C 0.919 1.551 3.423; C -2.616 -1.619 -2.010; C 0.328 2.222 -2.847; C -0.877 -1.643 2.964; C 2.614 -1.980 -1.075; C 1.154 -2.508 2.230; C 2.122 -2.597 1.111; C 1.955 0.995 2.658; C -0.380 1.638 2.904; C -1.318 -1.533 -2.526; C -2.867 -1.346 -0.658; C 1.486 1.621 -2.343; C -0.890 2.113 -2.159; C 3.367 0.907 3.273; C -1.485 2.256 3.785; C -1.069 -1.923 -3.997; C -4.294 -1.546 -0.109; C 2.813 1.805 -3.107; C -2.137 2.814 -2.737; H 0.447 -3.646 5.358; H 5.041 -4.031 0.110; H -1.588 -2.219 4.915; H 4.405 -2.765 -1.979; H 2.187 -3.834 3.602; H 3.542 -3.916 2.084; H 1.131 1.943 4.414; H -3.429 -1.946 -2.652; H 0.378 2.799 -3.766; H -1.736 -1.013 2.725; H 2.308 -1.404 -1.949"}}}, "run_times": ["r²SCAN single point on a molecule, to choose its spin, in VASP (63 atoms): 175 s on 16 vCPUs (AMD EPYC).", "rev-vdW-DF2 relaxation of a crystal and its cell in VASP, 5 runs (504 atoms): 7,164 to 17,427 s each on 32 vCPUs (AMD EPYC, Intel Xeon).", "single points on a crystal, up to r²SCAN+rVV10, in VASP (504 atoms): 7,408 s on 32 vCPUs (AMD EPYC).", "rev-vdW-DF2 single point on a molecule in its crystal's shape, in VASP, 2 runs (63 atoms): 372 to 422 s each on 16 vCPUs (AMD EPYC, Intel Xeon).", "a search of a molecule's shapes, with the learned potential OrbMol-v2 (63 atoms): 155 s on 8 vCPUs (AMD EPYC).", "rev-vdW-DF2 relaxation of a molecule in VASP, 2 runs (63 atoms): 4,044 to 7,083 s each on 16 vCPUs (AMD EPYC, Intel Xeon).", "single points on a molecule, up to r²SCAN+rVV10, in VASP (63 atoms): 1,541 s on 16 vCPUs (AMD EPYC).", "single points on a molecule, up to PBE0, in VASP (63 atoms): 3,249 s on 16 vCPUs (AMD EPYC)."]}